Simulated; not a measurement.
{"formula": "KMnInI4", "space_group": "P2_1/m", "property": "magnetocrystalline anisotropy and orbital moments", "method": {"name": "r²SCAN with spin–orbit coupling, in the projected form, by second variation", "program": "dft", "known_error": "On insulators with first-row d³ or high-spin d⁵ ions in our tests, it missed the measured anisotropy by up to 0.35 meV per magnetic atom. On eight of those in the DFT code, second variation missed by up to 0.13 meV, which was half of that crystal's measured value, and gave the wrong sign for one with a tiny anisotropy. r²SCAN has no unique form for spins that can tilt. On 60 random magnets with small cells, in the DFT code but with older PAW data and coarser k-meshes, the spin–orbit part in its multicollinear form, which we trust less, differed from the projected form's by a median of 21%, and had the other sign for 6. In the projected form, second variation came within 10% of self-consistent runs for 56 of the 58 of those that had both."}, "notes": ["These values belong to the calculated collinear order, which may well not be the real one, and another order would have others.", "The anisotropy is for 0 K, and includes the dipolar energy. We haven't tested the orbital moments against measurements.", "An element's sites are numbered as they come in the structure.", "The remaining notes are on the crystal's structure and ground state.", "In our tests on five chlorides and bromides, the gap in r²SCAN with a U was up to 1.5 eV too narrow.", "r²SCAN+U+rVV10 can choose the wrong magnetic order, or give one to a crystal that really has none."], "caution": "Some of these results are doubtful; see the notes after them.", "structure": {"cell": {"a": 7.913, "b": 7.995, "c": 9.309, "beta": 107.52}, "sites": [["K", "2e", 0.2311, 0.25, 0.0592], ["Mn", "2e", 0.7691, 0.25, 0.1979], ["In", "2e", 0.2395, 0.25, 0.5589], ["I", "2e", 0.5796, 0.25, 0.3943], ["I", "2e", 0.5827, 0.25, 0.9022], ["I", "4f", -0.0064, 0.0067, 0.7409]], "relaxed_in": "r²SCAN+U+rVV10 (U = 1.7 eV on Mn)", "starting_structure": "a calculated one from the Alexandria database"}, "values": {"anisotropy_constant_MJ_per_m3": 0.12, "anisotropy_energy_meV_per_magnetic_atom": 0.22, "easy_axis": "b", "hard_axis": "[−0.55 0 1]", "direction_is_clear_of_the_known_error": false, "orbital_moments_μB": {"spins along b": {"Mn": 0.035, "I1": 0.003, "I2": 0.002, "I3": 0.003}, "spins along [1 0 0.57]": {"Mn": 0.027, "I1": 0.003, "I2": 0.004, "I3": 0.004}}}, "ground_state": {"method": "r²SCAN+U+rVV10", "program": "dft", "energy_above_hull_meV_per_atom": 40, "magnetic_order": "antiferromagnetic"}, "notes_on_the_results": {"notes": ["In the calculated order, spins are opposed in all of the Mn–Mn pairs at 6.18 Å and in all at 6.97 Å. The real crystal's pattern can be another.", "Spin–orbit coupling is added to the collinear state by second variation. In r²SCAN the spin moments within atomic spheres are Mn ±4.41, I3 ±0.03 μB. This calculation leaves out the U, so its moments and gap differ from the ground state's. Without spin–orbit coupling, and on a rough k-mesh, the gap is about 2.9 eV.", "The easiest direction comes out as b. Spins along [1 0 0.57] cost 0.216 meV per magnetic atom more, and along [−0.55 0 1], the hardest, 0.254. The barrier between the first two is K = 0.123 MJ/m³, to within about 0.055 from the k-points and their smearing. In our tests on insulators semilocal functionals have missed by as much as this K, so which direction is easiest is in some doubt.", "In meV per magnetic atom, the energy along [1 0 0.57] less that along b is made of +0.215 from spin–orbit coupling in second variation and +0.001 from the dipolar fields between the atoms (without a sample's shape). Half the change in each element's spin–orbit energy is K +0.000, Mn +0.133, In +0.005, I +0.075. That splits what two elements cause together equally between them, and would add up to the first part if second order were exact.", "Orbital moments are means over a site's atoms, projected on orthogonalised (Löwdin) atomic orbitals, in second variation, and positive where parallel to the atom's spin.", "The dipolar part is summed over the spin density of the run without spin–orbit coupling. It leaves out each atom's field on itself, taking an atom to be all the points that lie nearest to it. With touching spheres as the atoms, it would be +0.003 meV per magnetic atom, in place of +0.001.", "In its projected form, r²SCAN sees the spin density only along the direction that is being tested, so a tilt of the spins away from that direction has no exchange field.", "The finest k-mesh has 216 points, with a smearing of 0.05 eV. The directions are compared by their free energies at that smearing. The PAW data and the cutoff, of 528 eV, are the defaults of the DFT code."]}, "run_times": {"this_property": ["r²SCAN single point (14 atoms, 3×3×3 k-mesh, spin-polarised): 43 s on 8 vCPUs (Intel Xeon).", "NumPy and SciPy, dipolar sum over the spin density: 18 s on 8 vCPUs (Intel Xeon).", "r²SCAN single point with force-theorem magnetic anisotropy, continued from the converged state (14 atoms, 3×3×3 k-mesh, 6×6×6 k-mesh for the non-self-consistent bands, spin-polarised): 10 min on 8 vCPUs (Intel Xeon).", "Together these used 89 vCPU-minutes."]}}